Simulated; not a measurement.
{"what": "Decomposition of Al(N(CH3)2)I2 in the gas", "formula": "AlC2H6NI2", "about": "The first step by which one uncharged molecule falls into two, in the gas, which competes with atomic layer deposition. Routes of several steps, chains of radicals, reactions between molecules and those on surfaces weren't searched, and any of them can be far faster. The molecule is a precursor, a co-reactant or a possible by-product of a cycle that deposits a conductor, and may never have been made. Formulas show which atoms are joined, and no multiple bonds.", "method": {"program": "The DFT code, in Gaussian basis sets, with all electrons and scalar relativity (X2C), but for the values that are marked as in plane waves.", "search": "The learned potential OrbMol-v2 searched each species' shapes, conformers and spins. It also ranked the breaking of every bond outside a ring, and the usual eliminations, in which an atom or group moves through a ring of up to six to another that then leaves. It sought the saddles of up to six with low products. DFT followed the loss of each ligand from a metal, and what the potential found likeliest of the rest. Retro-ene steps, those that break two bonds of a ring, and most within one alkyl group weren't searched.", "structures": "The lowest few forms of each low spin, and the saddles, were relaxed in PBE0-D3(BJ), which also gave the harmonic vibrations. That used x2c-TZVPPall on C and H, and the energies' basis on other atoms.", "energies": "Single points on those structures, each with a search for lower electronic states, in x2c-TZVPPall (quadruple zeta from K on) with added diffuse functions, and with no counterpoise correction. Open shells are unrestricted, and so is a singlet where that lowers it. Each species has the spin that is lowest in ωB97M-V, which is the main method, and a saddle has the molecule's. ωB97M(2) is a double hybrid, which can fail badly for a partly filled d shell.", "CCSD(T)": "On restricted Hartree–Fock orbitals, in x2c-TZVPPall, plus MP2's change on going to x2c-QZVPPall with added diffuse functions. Hf to Hg instead have cc-pwCVTZ-PP and cc-pwCVQZ-PP, with core potentials. The valence is correlated, with any shells just under it. It isn't extrapolated to a complete basis.", "plane_waves": "Four functionals that are used on metals' surfaces are shown for comparison, and enter no rate. They are PAW single points on the same structures and spins, with 10 Å or more between periodic images, and cutoffs centred on 510 or 570 eV. RPBE has no dispersion, and optB88-vdW is close kin to rev-vdW-DF2, so their agreement shows little.", "thermal_terms": "An ideal gas of rigid rotors with unscaled harmonic vibrations, in one conformer. The entropy of modes under about 100 cm⁻¹ is damped by Grimme's formula. All the methods share these terms, and the spin–orbit shift.", "charges_and_bond_orders": "Intrinsic charges come from the DFT code's own form of intrinsic atomic orbitals, and bond orders are Wiberg–Mayer indices in similar orbitals.", "rates": "A channel with a saddle has transition-state theory's rate, with no tunnelling. One without is a rough ceiling, as no path was calculated: the equilibrium constant, times the rate at which its products would rejoin at every collision of hard spheres 5 Å across. That ceiling and kT/h cap every channel. A barrier to rejoining, a change of spin or the need to line up can make the real rate lower by powers of ten. Each is then slowed to 100 Pa of N2 by Lindemann and Hinshelwood's formula, with strong collisions and harmonic states. They're forward rates alone, and an error of 10 kJ/mol changes one 8-fold at 300 °C. The shared entropies' error can be tenfold too, and isn't in the spread."}, "check_against_measurements": "A check on 9 measured activation energies (of β-hydride elimination from alkyls of B, Al and Ga, and of the decay of SiH4, Si2H6 and GeH4) missed its marks, as only 5 gave a saddle in PBE0. With ωB97M-V added for such saddles, 9 of the same cases give one, and ωB97M-V is off by a mean of 10 kJ/mol (6.3%), and most on Si2H6, whose saddle lies under its products. Its changes between like molecules are 83% off, and too few are clear for a verdict. On 36 measured main-group bond enthalpies (nearly all to H, halogens or alkyls, and none of them to Ga or In), ωB97M-V is off by a mean of 10 kJ/mol (3.1%), and passes the marks that were set beforehand. Those had too few cases like this molecule's fastest channel to check it. Against 5 measured rates of silanes' and aluminium alkyls' eliminations at high pressure, the rates were off by a mean factor of 18.1 in ωB97M-V, 19.8 in PBE0-D3(BJ) and 86.0 in r²SCAN-D4. As free-energy barriers, in ωB97M-V, 8 differences between them of over 0.2 eV (0.68 on average) were 29% off, and 100% had the right sign. So ωB97M-V missed our pass mark (tenfold, with differences under 50% off and 85% right in sign). No transition metal's rate was checked, nor the slowing at low pressure.", "searched": {"starts_of_the_molecule": 28, "channels_ranked_by_the_learned_potential": 8, "saddles_sought": 2, "saddles_that_it_found": 2}, "channels": [{"reaction": "Al(N(CH3)2)I2 → AlHI2 + CH3NCH2", "how": "H moves from C to Al through a ring of 4 atoms, and the bond between that Al and N breaks", "products_less_the_molecule": {"enthalpy_at_298_K_kJ_per_mol": {"ωB97M-V": 186.6, "PBE0-D3(BJ)": 195.2, "r²SCAN-D4": 190.0, "ωB97M(2)": 187.9, "CCSD(T)": 186.1}, "agreement": "They agree on its sign, and span 9 kJ/mol, or 5% of ωB97M-V's.", "the_same_in_plane_waves": {"rev-vdW-DF2": 173.3, "r²SCAN+rVV10": 193.1, "optB88-vdW": 173.2, "RPBE": 141.3}, "spin–orbit_shift_within_those_kJ_per_mol (self-consistent two-component PBE0's)": -0.2, "PBE0-D3(BJ)_entropy_at_298_K_and_1_bar_J_per_mol_K": 173}, "saddle": {"notes": "It's the lowest of 16 tries with the learned potential, refined in PBE0-D3(BJ). It was followed downhill to both sides in PBE0-D3(BJ). In ωB97M-V's enthalpy it lies below the separate products.", "over_the_molecule": {"enthalpy_at_298_K_kJ_per_mol": {"ωB97M-V": 164.2, "PBE0-D3(BJ)": 158.3, "r²SCAN-D4": 149.2, "ωB97M(2)": 168.5, "CCSD(T)": 166.8}, "agreement": "They agree on its sign, and span 19 kJ/mol, or 12% of ωB97M-V's.", "the_same_in_plane_waves": {"rev-vdW-DF2": 144.5, "r²SCAN+rVV10": 147.8, "optB88-vdW": 144.9, "RPBE": 145.4}, "PBE0-D3(BJ)_entropy_at_298_K_and_1_bar_J_per_mol_K": 5}, "in_PBE0-D3(BJ)": {"imaginary_wavenumber_cm⁻¹": 570, "breaking": [{"bond": "C–H", "length_Å": 1.784, "PBE0_order": 0.26}, {"bond": "Al–N", "length_Å": 1.937, "PBE0_order": 0.46}], "forming": [{"bond": "Al–H", "length_Å": 1.687, "PBE0_order": 0.51}], "atoms_Å": "Al 0.000 0.000 0.000; C -2.140 0.562 0.299; H -1.373 -0.933 -0.299; H -2.996 0.085 0.780; H -2.267 0.828 -0.747; N -1.189 1.164 0.991; C -1.275 1.082 2.443; H -1.536 0.078 2.794; H -2.030 1.786 2.801; H -0.317 1.354 2.878; I 1.490 -1.192 1.583; I 0.857 0.991 -2.106"}}, "forward_rate_at_300_°C": {"log10_per_s_in_100_Pa_of_N2": {"ωB97M-V": -1.7, "PBE0-D3(BJ)": -1.2, "r²SCAN-D4": -0.4, "ωB97M(2)": -2.1, "CCSD(T)": -1.9}, "in_ωB97M-V": {"at_high_pressure": {"log10_per_s": -1.7, "Arrhenius_energy_kJ_per_mol": 168, "log10_of_the_prefactor_per_s": 13.6}, "log10_of_the_share_of_10_Pa_of_this_reactant_that_this_step_alone_would_split_at_equilibrium": -1.9}}}, {"reaction": "Al(N(CH3)2)I2 → Al(N(CH3)2)I + I", "how": "a ligand leaves the metal", "products_less_the_molecule": {"enthalpy_at_298_K_kJ_per_mol": {"ωB97M-V": 339.1, "PBE0-D3(BJ)": 332.3, "r²SCAN-D4": 327.6, "ωB97M(2)": 343.6, "CCSD(T)": 342.7}, "agreement": "They agree on its sign, and span 16 kJ/mol, or 5% of ωB97M-V's.", "the_same_in_plane_waves": {"rev-vdW-DF2": 319.1, "r²SCAN+rVV10": 329.0, "optB88-vdW": 318.3, "RPBE": 295.1}, "spin–orbit_shift_within_those_kJ_per_mol (self-consistent two-component PBE0's)": -32.1, "PBE0-D3(BJ)_entropy_at_298_K_and_1_bar_J_per_mol_K": 140}, "ceiling_on_the_forward_rate_at_300_°C": {"log10_per_s_in_100_Pa_of_N2": {"ωB97M-V": -13.8, "PBE0-D3(BJ)": -13.2, "r²SCAN-D4": -12.8, "ωB97M(2)": -14.2, "CCSD(T)": -14.2}, "in_ωB97M-V": {"at_high_pressure": {"log10_per_s": -13.8, "Arrhenius_energy_kJ_per_mol": 339, "log10_of_the_prefactor_per_s": 17.0}, "log10_of_the_share_of_10_Pa_of_this_reactant_that_this_step_alone_would_split_at_equilibrium": -9.7}}}, {"reaction": "Al(N(CH3)2)I2 → AlI2 + N(CH3)2", "how": "a ligand leaves the metal", "products_less_the_molecule": {"enthalpy_at_298_K_kJ_per_mol": {"ωB97M-V": 378.5, "PBE0-D3(BJ)": 352.7, "r²SCAN-D4": 342.3, "ωB97M(2)": 382.7, "CCSD(T)": 383.1}, "agreement": "They agree on its sign, and span 41 kJ/mol, or 11% of ωB97M-V's.", "the_same_in_plane_waves": {"rev-vdW-DF2": 344.9, "r²SCAN+rVV10": 344.7, "optB88-vdW": 345.4, "RPBE": 303.0}, "spin–orbit_shift_within_those_kJ_per_mol (self-consistent two-component PBE0's)": -1.4, "PBE0-D3(BJ)_entropy_at_298_K_and_1_bar_J_per_mol_K": 193}, "ceiling_on_the_forward_rate_at_300_°C": {"log10_per_s_in_100_Pa_of_N2": {"ωB97M-V": -14.6, "PBE0-D3(BJ)": -12.3, "r²SCAN-D4": -11.3, "ωB97M(2)": -15.0, "CCSD(T)": -15.0}, "in_ωB97M-V": {"at_high_pressure": {"log10_per_s": -14.6, "Arrhenius_energy_kJ_per_mol": 376, "log10_of_the_prefactor_per_s": 19.7}, "log10_of_the_share_of_10_Pa_of_this_reactant_that_this_step_alone_would_split_at_equilibrium": -10.2}}}], "these_channels_together": {"conditions": "10 Pa of the vapour in 100 Pa of N2. In ωB97M-V at 300 °C the fastest is Al(N(CH3)2)I2 → AlHI2 + CH3NCH2, which has the rate of its saddle. It's for single molecules, with no oligomer counted.", "fastest_of_them_at_300_°C": "the same in every method", "log10_of_the_forward_rate_per_s": {"100 °C": {"ωB97M-V": -9.9, "PBE0-D3(BJ)": -9.1, "r²SCAN-D4": -7.9, "ωB97M(2)": -10.5, "CCSD(T)": -10.2}, "200 °C": {"ωB97M-V": -4.9, "PBE0-D3(BJ)": -4.3, "r²SCAN-D4": -3.3, "ωB97M(2)": -5.4, "CCSD(T)": -5.2}, "300 °C": {"ωB97M-V": -1.7, "PBE0-D3(BJ)": -1.2, "r²SCAN-D4": -0.4, "ωB97M(2)": -2.1, "CCSD(T)": -1.9}, "400 °C": {"ωB97M-V": 0.6, "PBE0-D3(BJ)": 1.0, "r²SCAN-D4": 1.7, "ωB97M(2)": 0.3, "CCSD(T)": 0.4}}, "spread_across_methods_in_powers_of_ten": {"100 °C": 2.6, "200 °C": 2.1, "300 °C": 1.7, "400 °C": 1.4}, "°C_at_which_the_forward_rate_reaches_0.01_per_s": {"ωB97M-V": 290, "PBE0-D3(BJ)": 270, "r²SCAN-D4": 240, "ωB97M(2)": 305, "CCSD(T)": 300}, "°C_at_which_Al(N(CH3)2)I2 → AlHI2 + CH3NCH2_alone_would_split_1%_of_10_Pa_of_its_reactant_at_equilibrium": {"ωB97M-V": 295, "PBE0-D3(BJ)": 320, "r²SCAN-D4": 305, "ωB97M(2)": 295, "CCSD(T)": 290}}, "species": [{"species": "Al(N(CH3)2)I2", "spin_in_ωB97M-V": "singlet", "in_PBE0-D3(BJ)": {"ligands": [{"ligand": "N(CH3)2", "count": 1, "distances_Å": {"Al–N": [1.758]}, "summed_bond_order": 0.92, "intrinsic_charge_e": -0.33}, {"ligand": "I", "count": 2, "distances_Å": {"Al–I": [2.464]}, "summed_bond_order": 1.08, "intrinsic_charge_e": -0.19}], "centre's_charge_e": {"intrinsic": 0.72, "Bader": 2.26}, "dipole_moment_D": 1.99, "highest_filled_level_eV": -6.82, "orbital_gap_eV": 5.65, "zero_point_energy_kJ_per_mol": 222.5, "entropy_at_298_K_J_per_mol_K": 413, "atoms_Å": "Al 0.000 0.000 0.000; C -2.824 0.172 -0.041; H -3.484 -0.662 0.227; H -3.375 1.103 0.146; H -2.622 0.111 -1.111; N -1.597 0.132 0.722; C -1.833 0.212 2.146; H -2.458 -0.622 2.490; H -2.349 1.143 2.408; H -0.894 0.179 2.700; I 2.004 -0.047 1.433; I 0.247 -0.139 -2.447"}}, {"species": "Al(N(CH3)2)I", "spin_in_ωB97M-V": "doublet", "in_PBE0-D3(BJ)": {"ligands": [{"ligand": "N(CH3)2", "count": 1, "distances_Å": {"Al–N": [1.775]}, "summed_bond_order": 0.97, "intrinsic_charge_e": -0.34}, {"ligand": "I", "count": 1, "distances_Å": {"Al–I": [2.51]}, "summed_bond_order": 1.11, "intrinsic_charge_e": -0.22}], "centre's_charge_e": {"intrinsic": 0.56, "Bader": 1.52}, "atoms_Å": "Al 0.000 0.000 0.000; C 2.714 -0.270 0.893; H 3.390 0.586 1.013; H 2.201 -0.430 1.842; H 3.333 -1.153 0.689; N 1.766 -0.040 -0.173; C 2.412 0.171 -1.448; H 1.675 0.345 -2.236; H 3.015 -0.698 -1.741; H 3.081 1.042 -1.419; I -0.983 -0.387 2.277"}}, {"species": "I", "spin_in_ωB97M-V": "doublet"}, {"species": "AlI2", "spin_in_ωB97M-V": "doublet", "in_PBE0-D3(BJ)": {"ligands": [{"ligand": "I", "count": 2, "distances_Å": {"Al–I": [2.493]}, "summed_bond_order": 1.17, "intrinsic_charge_e": -0.17}], "centre's_charge_e": {"intrinsic": 0.34, "Bader": 1.42}, "atoms_Å": "Al 0.000 0.000 0.000; I 1.438 1.149 1.682; I 0.292 -2.440 -0.414"}}, {"species": "N(CH3)2", "spin_in_ωB97M-V": "doublet", "in_PBE0-D3(BJ)": {"bond_lengths_Å": {"C–H": [1.09, 1.1], "C–N": [1.43]}, "atoms_Å": "C 0.000 0.000 0.000; H 0.303 0.885 -0.580; H 0.842 -0.690 0.051; H -0.813 -0.475 -0.570; N -0.434 0.366 1.310; C -1.540 1.269 1.267; H -2.394 0.826 0.733; H -1.858 1.538 2.274; H -1.280 2.189 0.720"}}, {"species": "AlHI2", "spin_in_ωB97M-V": "singlet", "in_PBE0-D3(BJ)": {"ligands": [{"ligand": "H", "count": 1, "distances_Å": {"Al–H": [1.568]}, "summed_bond_order": 0.88, "intrinsic_charge_e": -0.21}, {"ligand": "I", "count": 2, "distances_Å": {"Al–I": [2.459]}, "summed_bond_order": 1.13, "intrinsic_charge_e": -0.18}], "centre's_charge_e": {"intrinsic": 0.57, "Bader": 2.17}, "atoms_Å": "Al 0.000 0.000 0.000; H -0.079 -0.419 1.509; I -1.718 1.458 -0.985; I 1.841 -0.797 -1.423"}}, {"species": "CH3NCH2", "spin_in_ωB97M-V": "singlet", "in_PBE0-D3(BJ)": {"bond_lengths_Å": {"C–H": [1.09, 1.1], "C–N": [1.26, 1.44]}, "atoms_Å": "C 0.000 0.000 0.000; H 0.490 0.944 -0.275; H -1.029 0.052 0.350; N 0.572 -1.117 -0.072; C 1.933 -1.149 -0.540; H 2.561 -1.608 0.227; H 1.991 -1.792 -1.421; H 2.336 -0.158 -0.790"}}], "relaxed_again_in_plane_waves": {"method": "From the same search, relaxed in rev-vdW-DF2 with the spin held, and with vibrations by finite differences. Its entropy is harmonic, at 1 bar, with softer modes raised to 50 cm⁻¹.", "species": [{"species": "Al(N(CH3)2)I2", "in_rev-vdW-DF2": {"spin": "singlet", "entropy_at_298_K_J_per_mol_K": 426, "wavenumbers_cm⁻¹_(imaginary_as_negative)": "58 72 89 122 196 201 228 234 290 378 434 654 983 1054 1080 1127 1150 1268 1400 1424 1429 1438 1451 1471 2883 2887 2917 2926 3014 3015"}}]}, "run_times": ["search over shapes, conformers and spins, with the learned potential OrbMol-v2, 6 runs (3 to 12 atoms): 10 to 54 s each on 4 vCPUs (AMD EPYC, Intel Xeon).", "rev-vdW-DF2 relaxations and vibrations in plane waves, in the DFT code (12 atoms): 713 s on 8 vCPUs (AMD EPYC).", "single points in four functionals in plane waves, in the DFT code, 9 runs (1 to 12 atoms): 67 to 297 s each on 8 vCPUs (AMD EPYC).", "PBE0-D3(BJ) relaxations and vibrations, in the DFT code (12 atoms): 152 s on 8 vCPUs (AMD EPYC).", "single points in four functionals, with PBE0's charges and bond orders, in the DFT code, 2 runs (12 atoms): 95 to 109 s each on 8 vCPUs (AMD EPYC).", "survey of the ways to fall apart, with the learned potential OrbMol-v2 (12 atoms): 79 s on 4 vCPUs (AMD EPYC).", "PBE0 single points without and with spin–orbit coupling, in the DFT code, 8 runs (1 to 12 atoms): 5 to 44 s each on 4 vCPUs (AMD EPYC).", "CCSD(T) in a triple-zeta basis, and MP2 in a quadruple-zeta one, in the DFT code, 3 runs (11 to 12 atoms): 85 to 217 s each on 16 vCPUs (AMD EPYC).", "PBE0-D3(BJ) relaxations and vibrations, in the DFT code, 6 runs (1 to 11 atoms): 8 to 340 s each on 4 vCPUs (AMD EPYC).", "single points in four functionals, with PBE0's charges and bond orders, in the DFT code, 6 runs (1 to 11 atoms): 8 to 104 s each on 4 vCPUs (AMD EPYC).", "CCSD(T) in a triple-zeta basis, and MP2 in a quadruple-zeta one, in the DFT code (1 atoms): 5 s on 4 vCPUs (AMD EPYC).", "CCSD(T) in a triple-zeta basis, and MP2 in a quadruple-zeta one, in the DFT code, 4 runs (3 to 9 atoms): 10 to 25 s each on 8 vCPUs (AMD EPYC).", "search for a saddle point, with the learned potential OrbMol-v2, 2 runs (12 atoms): 130 to 135 s each on 4 vCPUs (AMD EPYC).", "PBE0-D3(BJ) saddle search and vibrations, in the DFT code (12 atoms): 728 s on 8 vCPUs (AMD EPYC)."]}